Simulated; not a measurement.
{"formula": "TeO2", "space_group": "Pbca", "property": "point defect", "of": {"defect": "S on O's site", "site": ["O", "8c", 0.2137, 0.0808, 0.6666]}, "method": {"name": "r²SCAN+rVV10 supercell at one k-point, searched from several starting structures in PBEsol, relaxed in VASP, given its energies by single points in our DFT code, corrected for its size, and set against HSE06's band edges", "program": "VASP 6.6.1 for the supercells' structures, with our DFT code for their energies, our DFT code for the band edges and the permittivity, and pydefect 0.10.1 for the correction", "known_error": "This sort of defect wasn't checked systematically, but donors' levels deeper than 0.1 eV were 0.4 eV from measured ones on average, and anion vacancies' 0.6 eV; formation energies were 0.5 eV off for Schottky and Frenkel pairs, nearly all in halides, and a like calculation of neutral oxygen vacancies was 0.8 eV off. All those tests but the oxygen vacancies' had VASP's energies for the supercells, and not our DFT code's. The cells weren't relaxed again in our DFT code, which would usually change the energies only slightly. A capture's relaxation and emission peak are more sensitive to that."}, "notes": ["Charges from +4 to −2 were calculated, in a supercell of 96 atoms whose images lie 11.2 Å apart. There, at one mean-value k-point, away from Γ, VASP relaxed 23 defect structures with PBEsol, and then, with r²SCAN+rVV10, the best at each charge that the defect held. A relaxation stops, often at its first step in the second functional, once it is predicted to gain under 4 meV more in the first or 8 meV in the second, and that gain is counted. One that runs out of steps may have up to 50 meV left. The size correction (after Kumagai and Oba) uses a static permittivity of 8 to 23 by axis. Of two sites it is on the one that is lowest at a charge of 0, by 0.37 eV in PBEsol. Its other charges were started only there, and on another site its levels may differ.", "The remaining notes are on the crystal's structure and ground state.", "A real form can lie above another if it is made at high pressure or temperature. DFT can also misrank two forms, as r²SCAN puts rutile above anatase, and hcp Co above bcc.", "The gap in r²SCAN+rVV10 is typically 20 to 30% too narrow, by our tests."], "structure": {"cell": {"a": 5.359, "b": 5.61, "c": 12.159}, "sites": [["Te", "8c", 0.0205, 0.123, 0.1177], ["O", "8c", 0.139, 0.1697, 0.9715], ["O", "8c", 0.2137, 0.0808, 0.6666]], "relaxed_in": "r²SCAN+rVV10", "starting_structure": "a measured one from the Crystallography Open Database"}, "values": {"host_band_gap_eV": 3.29, "stable_charges": [4, 2, 0], "further_charges_may_be_stable": true, "transition_levels": [{"charges": "+4/+2", "above_valence_band_eV": 0.82, "below_conduction_band_eV": 2.47}, {"charges": "+2/0", "above_valence_band_eV": 0.96, "below_conduction_band_eV": 2.33}], "formation_energy_with_fermi_level_at_valence_band_top_eV": {"+4": null, "+3": -0.28, "+2": null, "+1": 1.21, "0": 1.93}, "formation_energy_with_fermi_level_in_mid_gap_eV": 1.93, "growth_for_these_energies": {"favours_the_defect": "most", "chemical_potentials_from_elements_at_0_K_eV": {"S": -0.96, "O": -1.67}, "in_equilibrium_with": ["elemental Te", "solid Te₂SO₇ from the Materials Project"]}}, "ground_state": {"method": "r²SCAN+rVV10", "program": "our DFT code", "energy_above_hull_meV_per_atom": 7, "magnetic_order": "none"}, "notes_on_the_results": {"notes": ["Aligned by the mean electrostatic potential, HSE06's valence-band top lies 0.47 eV below r²SCAN+rVV10's, and its conduction-band bottom 0.28 eV above r²SCAN+rVV10's, whose gap is 2.55 eV with the supercell's settings. These values leave out spin–orbit coupling, which narrows the ground state's gap by 0.07 eV. Unless it is said below, a deep level stays put while those edges move, so its depth changes by that edge's shift.", "The formation energies and levels are from single points in our DFT code with r²SCAN+rVV10, at the same k-point, on the structures that VASP relaxed: the perfect cell's and the defect's at charges of +4, +3, +2, +1 and 0, and also as the trapped hole distorts it. The elements' energies are our DFT code's too, as the chemical potentials are. The structures, the spins, the orbitals that decide which states count and the relaxation that follows a capture are VASP's. So are r²SCAN's own gap and band edges above.", "The level (+4/+2) takes more than one electron at once (negative U), and there the charge +3 lies 0.54 eV higher. The level (+2/0) takes more than one electron at once (negative U), and there the charge +1 lies 0.24 eV higher.", "At a charge of 0, it has 2 Te at 2.40 to 2.47 Å, where O had 2 Te at 1.92 to 2.05 Å, and lies 0.4 Å off the site. At a charge of +2, it has 3 Te at 2.41 to 2.91 Å and 1 O at 2.89 Å, where O had 2 Te at 1.92 to 2.05 Å, and lies 1.0 Å off the site. At a charge of +4, it has 1 O at 1.62 Å, where O had 2 Te at 1.92 to 2.05 Å (of which 2 Te are now 2.83 to 3.30 Å away), and lies 1.4 Å off the site.", "O₂ is taken as no richer than at 1000 K and 1 bar, and all else is at 0 K. With the Fermi level near enough to the valence-band top its energy is below zero, so it would form until it had pushed the Fermi level back.", "No charge more positive than +4 was calculated, though it may reach one, so a level may be missing, and the formation energy too high. An electron that might trap itself beside it wasn't sought. Only the nearest neighbours are listed, so longer bonds may be left out. HSE06 often makes so wide a gap too narrow, by a few tenths of an eV or, in the widest, by over 2 eV, so levels may lie further from one edge or both than is given, and one just inside the true gap may be missed. The edges' error also passes into the formation energies of charged states, and of those with a shallow or localised carrier.", "With two or more holes, this defect may have a lower structure than the search found, since the atoms around it can then bond or move in more ways than were tried. So the values that this is likeliest to change aren't given, and the others are for the structures that were found.", "The remaining notes are on the crystal's structure and ground state.", "The crystal lies 7 meV per atom above another structure of this formula, a measured one (COD 1530871) in space group P4_32_12, whose strongest bonds, judged by their lengths, form a three-dimensional network."]}, "run_times": {"this_property": ["Our DFT code, r²SCAN single point, 2 runs (24 atoms): 9 s (24 k-points) and 24 s (100 k-points) on 4 vCPUs (AMD EPYC).", "Our DFT code, r²SCAN single point with band energies (24 atoms, 24 k-points, bands at 70 k-points): 13 s on 16 vCPUs (AMD EPYC).", "Our DFT code, r²SCAN single point with band energies, 2 runs (24 atoms): 12 s (24 k-points, bands at 12 k-points) and 24 s (64 k-points, bands at 4 k-points) on 4 vCPUs (AMD EPYC).", "Our DFT code, HSE06 single point with band energies (24 atoms, 24 k-points, bands at 1 k-point): 91 s on 16 vCPUs (AMD EPYC).", "Our DFT code, r²SCAN DFPT Γ-point phonons, permittivity and Born charges with their ground state (24 atoms, 48 k-points, further k-points of its own for the field's response): 84 s on 16 vCPUs (AMD EPYC).", "pydefect, finite-size charge corrections, 32 runs: 2 to 12 s each on 4 vCPUs (AMD EPYC), summing to 2.2 min.", "Our DFT code, r²SCAN+rVV10 single point, 7 runs (96 atoms, 1 k-point): from 27 s to 83 s (spin-polarised, charged cell) on 4 vCPUs (Intel Xeon), summing to 5.2 min.", "Our DFT code, r²SCAN+rVV10 single point with band energies, 2 runs (24 atoms, 64 k-points): 16 s (bands at 4 k-points) and 25 s (bands at 14 k-points) on 4 vCPUs (Intel Xeon).", "Its runs, timed or not, include those on the perfect crystal, and any on an element, but not those behind its hull of competing phases."]}}